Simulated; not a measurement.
{"reaction": "[Ta(C₂H₃O₂)(OH)₅]⁻ + C₂H₄O₂ ⇌ [TaO(C₂H₃O₂)₂(OH)₂(H₂O)]⁻ + H₂O", "what": "Exchange of hydroxide, oxide or water for C₂H₄O₂, to give Ta(V) with 2 × acetate, at a net charge of −1", "ligand": {"name": "acetate", "as_a_neutral_molecule": "C₂H₄O₂", "SMILES_without_its_movable_protons,_and_with_its_donors_numbered": "[O-:1]C(C)=[O:2]"}, "about": "An equilibrium in water at 25 °C and infinite dilution, of the sort that decides what wet etches, cleans and polishes dissolve and keep in solution. A complex here has one central atom, and is given in its lowest form found, with whatever number of bound waters that has. Ions and ligands are crossed to fill series, so many of these species would really precipitate, polymerise or react further, or form too slowly to be seen, and none of that is considered.", "series": ["Exchange of hydroxide, oxide or water for C₂H₄O₂, to give M(V) with 2 × acetate, at a net charge of −1", "Exchange of hydroxide, oxide or water for L, with a charge of 0, to give Ta(V) with 2 × L, at a net charge of −1", "Exchange of hydroxide, oxide or water for C₂H₄O₂, to give Ta(V) with n × acetate, at a net charge of −1", "Exchange of hydroxide, oxide or water for C₂H₄O₂, to give Ta(V) with 2 × acetate, at a net charge of q"], "method": {"solvent": "There are two models of the water, both inside a continuum. The fuller one gives each solute 12 explicit outer waters, beyond any that are bound to its centre. The other has no outer waters. The continuum has no hydrogen bonds, and hydrates small or highly charged ions too weakly, so without outer waters a reaction that neutralises charge is often too favourable by many powers of ten.", "structures": "The learned potential OrbMol-v2, with a cheap continuum and corrections from DFT, searched the number of bound waters, the donors, the protons' places, the shape and the conformation. The lowest forms were then relaxed in B3LYP-D4 by PySCF, in C-PCM water with SMD's radii, with def2-SVP on H to F, def2-TZVP on heavier atoms (less the main groups' f functions), and diffuse functions on N, chalcogens and halogens. They were ranked by their free energy in ωB97M-V, the main method, less 8 kJ/mol for each bound water, which is our estimate of its gain from outer waters. The lowest was given outer waters, as were any close second and any likely form with one or two more bound waters, which may last only among outer ones. The lowest of those was then taken, by that method and the potential's vibrations, or by DFT's own where those were in doubt. It's used in every method. The model with no outer waters uses the form from which that cluster was begun, which needn't be its own lowest. Except under its clusters, a species is described below as it is with no outer waters.", "outer_waters": "The learned potential searched about 250 arrangements of the outer waters on that form, and B3LYP-D4 relaxed the whole of the likeliest cluster in which the solute keeps its protons and ligands. Its vibrations are from one-sided differences of DFT's forces, less the potential's estimate of their anharmonic error. A solute X has the chemical potential of X(H₂O)₁₂, less that of (H₂O)₁₂ at a twelfth of the liquid's concentration. One minimum so stands for the liquid's many arrangements. Bound waters may come off as it relaxes, which leaves more than 12 outer ones, and those further ones are subtracted at water's own chemical potential. The solute's conformation isn't searched again among the waters, so it may keep an inner hydrogen bond that they would really open. A free ligand, or an ion with only water's ligands, usually has the mean of two or three independent searches. Any CCSD(T) value with outer waters is ωB97M-V's, plus what CCSD(T) changes in the reaction without them, in which each proton is for this counted as H₃O⁺ less H₂O. There is none if a species has another form among the waters.", "free_energies": "All methods share the terms for nuclear motion: a rigid rotor with B3LYP-D4's unscaled harmonic vibrations, from differences of its forces, with Grimme's free-rotor entropy for modes under about 100 cm⁻¹. Small imaginary wavenumbers, which waters' nearly free turns often give, count as real. The terms include the spin's multiplicity and the symmetry number, which for a complex and its clusters is that of its donors on the nearest ideal polyhedron, halved if it's chiral and its ligand isn't. A linear complex has the whole molecule's, if that is larger. Other forms, conformers and orbital degeneracy aren't counted. Solutes are at 1 mol/L, and water is the pure liquid.", "stand_ins": "So it searched again, with a closed-shell element standing in for the centre, for the forms and outer waters of [Ta(C₂H₃O₂)(OH)₅]⁻, and for the forms and outer waters of [TaO(C₂H₃O₂)₂(OH)₂(H₂O)]⁻. DFT relaxed both results with the real element, and the second was taken if it was clearly lower or a new form.", "energies": "Final energies are single points by PySCF, in the def2-TZVPD basis with density fitting, in SMD's continuum of water at 25 °C, with SMD18's radii for Br and I and at least 2 Å for each metal. Elements past Kr have def2's scalar-relativistic core potentials, and there is no other relativity, no spin–orbit coupling and no counterpoise correction. The second continuum is C-PCM, with 1.2 times the van der Waals radii (1.32 Å for H, and at least 2.4 Å for metals) and no surface tensions. The values in a vacuum are on the same structures. There most ions with two or more negative charges don't bind their last electrons, which only the basis holds in. CCSD(T) is a composite estimate of its basis limit in a vacuum, with ωB97M-V's solvation energy added: Hartree–Fock in quadruple zeta, MP2's correlation extrapolated from triple and quadruple zeta (both by PySCF), and Psi4's DLPNO-CCSD(T) less its local MP2 in triple zeta, with its normal cut-offs, but for a tight one on pairs and looser ones on triples. The bases are jun-cc-pV(n+d)Z for H, B to F and Al to Cl, cc-pwCVnZ for the d block, and aug-cc-pwCVnZ less its highest diffuse shell for the heavier p block, with core potentials from Cu on. The d block's outer cores and the heavier p block's d shells are correlated, and other cores are frozen. On 14 small reactions of ours, the local approximation was 0.014 eV (0.6% of their mean size) from canonical CCSD(T) on average, and at most 0.04 eV (3%), and bound every complex a little too weakly. The local approximation can err more for a metal's oxo ions than for other species. On seven such reactions it was within 0.04 eV of canonical CCSD(T) for four, and off by 1.0, 2.2 and 2.3 powers of ten for the rest, the last being for HMnO₄'s pKa with no outer waters, which it puts at −2.0 against the canonical −4.3 (about 50% off).", "water": "With outer waters, a water molecule's chemical potential is the step from (H₂O)₁₂ to (H₂O)₁₃, by the means of about 16 searches of each. Without them, it's that of one molecule in the continuum, at 55.34 mol/L.", "properties": "Charges, spins and Wiberg's bond orders are of ωB97M-V's orbitals in SMD, in intrinsic atomic orbitals that are built on the free atoms' Hartree–Fock orbitals. The frontier levels are that calculation's too, where the lowest empty one is often a diffuse state, and the dipole is about the centre of mass.", "tests": "Of 464 species that were searched again with twice the starts, 13 came out over 14 kJ/mol lower with outer waters, which is 2.5 powers of ten in a constant, and 13 as much higher. The largest fall was 25 kJ/mol. Of 925 searches of outer waters on ions that had several, 1 ended over 25 kJ/mol above their middle one, or the lower of two. Such a stray is left out, but wouldn't be noticed in a complex with a ligand, which nearly always has only one. In 189 reactions with no outer waters, ωB97M-V/def2-QZVPPD was 2.9 kJ/mol from the main method on average (4.2% of their free energies' mean size). In 189 reactions with no outer waters, ωB97M-V by Psi4 was 0.9 kJ/mol from the main method on average (1.3% of their free energies' mean size).", "runs": "The runs below include those on rival forms, whose warnings needn't apply to the forms that are used."}, "results": [{"model": "with 12 outer waters", "equation": "[Ta(C₂H₃O₂)(OH)₅]⁻ + C₂H₄O₂ ⇌ [TaO(C₂H₃O₂)₂(OH)₂(H₂O)]⁻ + H₂O", "known_error": "We found too few measured constants of this sort to check it. As a rough guide, this is the check of our binding constants. Against 553 binding constants that were measured, or follow from measured constants, ωB97M-V's values with 12 outer waters were 2.5 powers of ten off on average (50% of their mean size), with a mean error of +1.8.", "scatter": "Independent searches of one solute's outer waters scatter by about 6 kJ/mol, which here is a standard deviation of about 1.5 in the value.", "log₁₀ K of exchange": {"ωB97M-V": 1.3, "PBE0-D3(BJ)": 1.7, "r²SCAN-D4": 1.4}}, {"model": "with no outer waters", "equation": "[Ta(C₂H₃O₂)(OH)₅]⁻ + C₂H₄O₂ ⇌ [TaO(C₂H₃O₂)₂(OH)₂(H₂O)]⁻ + H₂O", "known_error": "We found too few measured constants of this sort to check it. As a rough guide, this is the check of our binding constants. Against 553 binding constants that were measured, or follow from measured constants, ωB97M-V's values with no outer waters were 9.3 powers of ten off on average (185% of their mean size), with a mean error of +9.3.", "log₁₀ K of exchange": {"ωB97M-V": 2.1, "PBE0-D3(BJ)": 2.9, "r²SCAN-D4": 2.5, "LC-ωPBE-D3(BJ)": 2.2}, "in_another_continuum": {"ωB97M-V in C-PCM": 1.3}}], "free_energy's_parts_kJ_per_mol": {"ωB97M-V energy in a vacuum": -41.3, "ωB97M-V SMD solvation": 5.7, "B3LYP-D4 nuclear motion, with spin and symmetry": 23.6, "total with no outer waters": -12.0, "ωB97M-V change to the model with outer waters": 4.3, "total with 12 outer waters": -7.7}, "species": [{"species": "[Ta(C₂H₃O₂)(OH)₅]⁻", "spin": "singlet", "coordination_number": 6, "shape": "octahedral", "opposite_each_other": ["OH and OH", "OH and OH", "OH and carboxyl O of C₂H₃O₂"], "bonds_to_the_centre": [{"donor": "carboxyl O of C₂H₃O₂", "B3LYP-D4_lengths_Å": [2.181], "ωB97M-V_bond_orders": [0.4]}, {"donor": "OH", "B3LYP-D4_lengths_Å": [1.943, 1.959, 1.985, 1.995, 2.0], "ωB97M-V_bond_orders": [0.9, 0.85, 0.78, 0.77, 0.75]}], "ωB97M-V_charges_e": {"Ta": 1.98, "C₂H₃O₂": -0.63, "OH, on average": -0.47}, "most_positive_proton": {"on": "O", "ωB97M-V_charge_e": 0.407, "B3LYP-D4_bond_length_Å": 0.969}, "ωB97M-V_levels_eV": {"highest filled": -10.18, "lowest empty": 0.841}, "ωB97M-V_dipole_D": 7.38, "ωB97M-V_SMD_solvation_energy_kJ_per_mol": -284.8, "CCSD_T1_diagnostic": 0.0182, "B3LYP-D4_zero_point_energy_kJ_per_mol": 299.6, "symmetry_number": 4, "searched": {"relaxations by the learned potential": 1056, "constitutions ranked by DFT": 82, "forms that DFT began to relax": 24}, "other_forms": [{"form": "[TaO(C₂H₃O₂)(OH)₃]⁻", "spin": "singlet", "shape": "octahedral", "donors": {"carboxyl O of C₂H₃O₂": 2, "O": 1, "OH": 3}, "free_energy_above_it_with_no_outer_waters_kJ_per_mol": {"ωB97M-V": -5.2, "PBE0-D3(BJ)": -4.8, "r²SCAN-D4": -1.2, "LC-ωPBE-D3(BJ)": -5.1}}, {"form": "[Ta(C₂H₃O₂)(OH)₅]⁻", "spin": "singlet", "shape": "pentagonal bipyramidal", "donors": {"carboxyl O of C₂H₃O₂": 2, "OH": 5}, "free_energy_above_it_with_no_outer_waters_kJ_per_mol": {"ωB97M-V": 3.9, "PBE0-D3(BJ)": 11.1, "r²SCAN-D4": 4.6, "LC-ωPBE-D3(BJ)": 7.5}}], "forms_compared_with_outer_waters": {"about": "Each is from its own search, and as DFT left it. Their free energies are by ωB97M-V and the learned potential's vibrations, and are unsure by about 10 kJ/mol. ", "forms": [{"form": "[Ta(C₂H₃O₂)(OH)₅]⁻", "spin": "singlet", "shape": "octahedral", "donors": {"carboxyl O of C₂H₃O₂": 1, "OH": 5}, "free_energy_kJ_per_mol": 0}, {"form": "[Ta(C₂H₃O₂)(OH)₅]⁻", "spin": "singlet", "shape": "pentagonal bipyramidal", "donors": {"carboxyl O of C₂H₃O₂": 2, "OH": 5}, "free_energy_kJ_per_mol": 30}]}, "its_clusters_with_outer_waters": [{"hydrogen_bonds_given_to_the_outer_waters": 4, "hydrogen_bonds_taken_from_them": 8, "ωB97M-V_charge_on_them_e": -0.22, "B3LYP-D4_bonds_to_the_centre_Å": {"carboxyl O of C₂H₃O₂": [2.153], "OH": [1.962, 1.973, 1.977, 1.994, 1.995]}, "ωB97M-V_chemical_potential_less_that_with_no_outer_waters_kJ_per_mol": -16.4}]}, {"species": "C₂H₄O₂", "spin": "singlet", "the_ligands'_movable_protons_are_on": {"carboxyl O": 1}, "most_positive_proton": {"on": "O", "ωB97M-V_charge_e": 0.427, "B3LYP-D4_bond_length_Å": 0.976}, "ωB97M-V_most_negative_donor's_charge_e": -0.61, "ωB97M-V_levels_eV": {"highest filled": -10.77, "lowest empty": 0.988}, "ωB97M-V_dipole_D": 2.73, "ωB97M-V_SMD_solvation_energy_kJ_per_mol": -27.4, "CCSD_T1_diagnostic": 0.0145, "B3LYP-D4_zero_point_energy_kJ_per_mol": 159.4, "symmetry_number": 1, "searched": {"relaxations by the learned potential": 132, "constitutions ranked by DFT": 1, "forms that DFT began to relax": 3}, "its_clusters_with_outer_waters": [{"hydrogen_bonds_given_to_the_outer_waters": 1, "hydrogen_bonds_taken_from_them": 2, "ωB97M-V_charge_on_them_e": 0.03, "ωB97M-V_chemical_potential_less_that_with_no_outer_waters_kJ_per_mol": 9.3}, {"hydrogen_bonds_given_to_the_outer_waters": 1, "hydrogen_bonds_taken_from_them": 3, "ωB97M-V_charge_on_them_e": -0.03, "ωB97M-V_chemical_potential_less_that_with_no_outer_waters_kJ_per_mol": 13.1}, {"hydrogen_bonds_given_to_the_outer_waters": 1, "hydrogen_bonds_taken_from_them": 2, "ωB97M-V_charge_on_them_e": 0.03, "ωB97M-V_chemical_potential_less_that_with_no_outer_waters_kJ_per_mol": 9.5}]}, {"species": "[TaO(C₂H₃O₂)₂(OH)₂(H₂O)]⁻", "spin": "singlet", "coordination_number": 6, "shape": "distorted octahedral", "opposite_each_other": ["H₂O and OH", "O and carboxyl O of C₂H₃O₂", "OH and carboxyl O of C₂H₃O₂"], "bonds_to_the_centre": [{"donor": "carboxyl O of C₂H₃O₂", "B3LYP-D4_lengths_Å": [2.109, 2.262], "ωB97M-V_bond_orders": [0.48, 0.3]}, {"donor": "O", "B3LYP-D4_lengths_Å": [1.774], "ωB97M-V_bond_orders": [1.7]}, {"donor": "OH", "B3LYP-D4_lengths_Å": [1.959, 1.965], "ωB97M-V_bond_orders": [0.84, 0.83]}, {"donor": "H₂O", "B3LYP-D4_lengths_Å": [2.205], "ωB97M-V_bond_orders": [0.38]}], "ωB97M-V_charges_e": {"Ta": 1.88, "C₂H₃O₂, on average": -0.61, "OH, on average": -0.44, "H₂O": 0.03, "O": -0.81}, "most_positive_proton": {"on": "O", "ωB97M-V_charge_e": 0.403, "B3LYP-D4_bond_length_Å": 0.969}, "ωB97M-V_levels_eV": {"highest filled": -10.306, "lowest empty": 0.843}, "ωB97M-V_dipole_D": 10.1, "ωB97M-V_SMD_solvation_energy_kJ_per_mol": -275.7, "CCSD_T1_diagnostic": 0.0184, "B3LYP-D4_zero_point_energy_kJ_per_mol": 407.5, "symmetry_number": 0.5, "searched": {"relaxations by the learned potential": 440, "constitutions ranked by DFT": 41, "forms that DFT began to relax": 18}, "other_forms": [{"form": "[Ta(C₂H₃O₂)₂(OH)₄]⁻", "spin": "singlet", "shape": "octahedral", "donors": {"carboxyl O of C₂H₃O₂": 2, "OH": 4}, "free_energy_above_it_with_no_outer_waters_kJ_per_mol": {"ωB97M-V": -2.3, "PBE0-D3(BJ)": 1.1, "r²SCAN-D4": -1.7, "LC-ωPBE-D3(BJ)": -1.9}}, {"form": "[TaO(C₂H₃O₂)₂(OH)₂]⁻", "spin": "singlet", "shape": "pentagonal bipyramidal", "donors": {"carboxyl O of C₂H₃O₂": 4, "O": 1, "OH": 2}, "free_energy_above_it_with_no_outer_waters_kJ_per_mol": {"ωB97M-V": -1.5, "PBE0-D3(BJ)": 8.1, "r²SCAN-D4": 4.8, "LC-ωPBE-D3(BJ)": 1.5}}], "B3LYP-D4_harmonic_wavenumbers_cm⁻¹": "30 40 50 68 78 92 95 127 151 163 174 179 195 203 234 240 259 282 292 329 343 390 502 522 555 592 611 618 651 658 665 674 763 872 936 940 1023 1024 1042 1047 1048 1112 1334 1342 1405 1405 1415 1423 1425 1449 1556 1599 1635 2887 3044 3046 3103 3124 3127 3163 3169 3800 3806", "B3LYP-D4_atoms_Å": "Ta 0.000 0.000 0.000; O 0.037 3.089 -1.814; C -0.297 3.128 -0.614; C -0.713 4.416 0.047; O -0.306 2.081 0.146; H -0.696 5.251 -0.664; H -0.033 4.625 0.887; H -1.725 4.299 0.466; O 2.046 0.613 0.746; C 3.188 0.830 0.207; C 4.335 1.123 1.143; O 3.374 0.808 -1.037; H 4.099 2.023 1.733; H 5.273 1.275 0.596; H 4.447 0.289 1.853; O -0.469 -0.210 1.891; O 0.858 -1.735 -0.336; O 0.935 0.628 -1.896; O -1.569 -0.363 -0.744; H 0.215 -0.078 2.565; H 1.793 -1.841 -0.103; H 0.634 1.568 -2.074; H 1.931 0.688 -1.718", "forms_compared_with_outer_waters": {"about": "Each is from its own search, and as DFT left it. Their free energies are by ωB97M-V and the learned potential's vibrations, and are unsure by about 10 kJ/mol. ", "forms": [{"form": "[TaO(C₂H₃O₂)₂(OH)₂(H₂O)]⁻", "spin": "singlet", "shape": "octahedral", "donors": {"carboxyl O of C₂H₃O₂": 2, "OH": 2, "H₂O": 1, "O": 1}, "free_energy_kJ_per_mol": 0}, {"form": "[Ta(C₂H₃O₂)₂(OH)₄]⁻", "spin": "singlet", "shape": "octahedral", "donors": {"carboxyl O of C₂H₃O₂": 2, "OH": 4}, "free_energy_kJ_per_mol": 3}]}, "its_clusters_with_outer_waters": [{"hydrogen_bonds_given_to_the_outer_waters": 2, "hydrogen_bonds_taken_from_them": 7, "ωB97M-V_charge_on_them_e": -0.25, "B3LYP-D4_bonds_to_the_centre_Å": {"carboxyl O of C₂H₃O₂": [2.083, 2.277], "O": [1.788], "OH": [1.956, 1.957], "H₂O": [2.197]}, "ωB97M-V_chemical_potential_less_that_with_no_outer_waters_kJ_per_mol": -10.4}], "the_first_cluster's_B3LYP-D4_atoms_Å": "Ta 0.000 0.000 0.000; O -0.315 3.476 -0.770; C -0.432 3.131 0.419; C -0.680 4.126 1.519; O -0.346 1.893 0.796; H -0.747 5.147 1.124; H 0.137 4.059 2.254; H -1.612 3.863 2.043; O 2.134 0.706 0.369; C 3.109 0.980 -0.423; C 4.467 1.155 0.206; O 2.960 1.119 -1.661; H 4.458 2.075 0.812; H 5.252 1.232 -0.556; H 4.677 0.317 0.887; O 0.122 -0.802 1.779; O 0.847 -1.486 -0.952; O 0.379 1.157 -1.829; O -1.707 -0.322 -0.423; H 1.022 -1.130 2.053; H 1.776 -1.750 -0.710; H 0.110 2.102 -1.637; H 1.386 1.174 -1.941; O -2.334 -1.486 -2.884; H -1.439 -1.716 -3.227; H -2.145 -0.999 -2.049; O 3.269 -2.280 -0.064; H 3.385 -3.235 -0.176; H 3.084 -2.153 0.897; O 0.299 -2.118 -3.589; H 0.569 -1.835 -2.685; H 0.367 -3.098 -3.548; O -0.038 0.892 3.972; H -0.133 0.272 3.212; H -0.181 0.345 4.759; O 2.533 -1.779 2.539; H 2.195 -2.451 3.178; H 2.767 -0.960 3.025; O -2.984 -3.715 -1.350; H -2.823 -2.984 -1.995; H -3.243 -3.237 -0.529; O 0.416 -4.895 -3.085; H 0.212 -4.699 -2.139; H 1.313 -5.261 -3.079; O -0.355 -4.008 -0.565; H -1.299 -3.930 -0.854; H 0.020 -3.108 -0.699; O -0.906 -3.330 2.132; H -0.610 -2.393 2.036; H -0.685 -3.719 1.255; O 2.683 0.963 3.142; H 2.502 0.942 2.176; H 1.790 1.024 3.544; O -3.297 -2.147 0.955; H -2.773 -1.443 0.506; H -2.629 -2.620 1.490; O 1.235 -3.804 3.855; H 0.921 -3.674 4.763; H 0.427 -3.719 3.291"}], "run_times": ["a search by a learned potential (OrbMol-v2, with a cheap continuum), with single points by B3LYP-D4 in C-PCM water in PySCF, 3 runs (3 to 21 atoms): 18 to 339 s each on 8 vCPUs (AMD EPYC).", "relaxation of the likeliest forms by B3LYP-D4 in C-PCM water, in PySCF, 6 runs (18 to 26 atoms): 231 to 878 s each on 8 vCPUs (AMD EPYC, Intel Xeon).", "a search by a learned potential (OrbMol-v2, with a cheap continuum), with single points and forces by B3LYP-D4 in C-PCM water in PySCF, 2 runs (21 atoms): 383 to 542 s each on 8 vCPUs (AMD EPYC).", "a search by a learned potential (OrbMol-v2, with a cheap continuum and a closed-shell stand-in for the centre), with single points by B3LYP-D4 in C-PCM water in PySCF (21 atoms): 239 s on 8 vCPUs (AMD EPYC).", "a search by a learned potential (OrbMol-v2, with a cheap continuum and a closed-shell stand-in for the centre), with single points and forces by B3LYP-D4 in C-PCM water in PySCF, 2 runs (21 atoms): 424 to 430 s each on 8 vCPUs (AMD EPYC).", "relaxation of the likeliest forms by B3LYP-D4 in C-PCM water, in PySCF, 2 runs (3 to 8 atoms): 17 to 38 s each on 4 vCPUs (AMD EPYC).", "vibrations by B3LYP-D4 in C-PCM water, in PySCF, 2 runs (3 to 8 atoms): 5 to 56 s each on 4 vCPUs (AMD EPYC).", "def2-TZVPD single points in PySCF, in four functionals in SMD water, and in ωB97M-V also in C-PCM and a vacuum, 17 runs (3 to 23 atoms): 11 to 1,174 s each on 4 vCPUs (AMD EPYC, Intel Xeon).", "vibrations by B3LYP-D4 in C-PCM water, in PySCF, 6 runs (15 to 23 atoms): 252 to 831 s each on 16 vCPUs (AMD EPYC, Intel Xeon).", "a search for forms with more bound waters by a learned potential (OrbMol-v2, with a cheap continuum), with single points by B3LYP-D4 in C-PCM water in PySCF, 2 runs (21 to 26 atoms): 72 to 79 s each on 8 vCPUs (AMD EPYC).", "a search of outer waters by a learned potential (OrbMol-v2, with a cheap continuum), 7 runs (44 to 59 atoms): 580 to 1,254 s each on 32 vCPUs (AMD EPYC).", "relaxation with outer waters by B3LYP-D4 in C-PCM water, in PySCF, 11 runs (44 to 59 atoms): 288 to 1,429 s each on 16 vCPUs (AMD EPYC, Intel Xeon).", "a search of outer waters by a learned potential (OrbMol-v2, with a cheap continuum), with a closed-shell stand-in for the centre, 4 runs (54 to 59 atoms): 1,202 to 1,553 s each on 32 vCPUs (AMD EPYC, Intel Xeon).", "def2-TZVPD single points in PySCF, in three functionals in SMD water, 4 runs (54 to 59 atoms): 754 to 1,218 s each on 32 vCPUs (AMD EPYC, Intel Xeon).", "vibrations with outer waters by B3LYP-D4 in C-PCM water, in PySCF, 8 runs (44 to 59 atoms): 1,165 to 2,784 s each on 32 vCPUs (AMD EPYC, Intel Xeon).", "def2-TZVPD single points in PySCF, in three functionals in SMD water, 3 runs (44 atoms): 1,020 to 1,484 s each on 8 vCPUs (AMD EPYC, Intel Xeon).", "a search by a learned potential (OrbMol-v2, with a cheap continuum), with single points and forces by B3LYP-D4 in C-PCM water in PySCF (26 atoms): 562 s on 16 vCPUs (AMD EPYC).", "a search by a learned potential (OrbMol-v2, with a cheap continuum and a closed-shell stand-in for the centre), with single points and forces by B3LYP-D4 in C-PCM water in PySCF (26 atoms): 517 s on 16 vCPUs (Intel Xeon)."]}